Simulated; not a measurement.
{"material": "AgMg(110) on Mo₂C(101) (ζ-Fe₂N structure)", "family": "metal films on conducting carbides and nitrides", "design": {"metal": "AgMg(110)", "substrate": "Mo2C(101)"}, "interface": "AgMg(110) on Mo₂C(101) (ζ-Fe₂N structure)", "metal_structure": "caesium chloride", "model": "A clean film on a clean face, at 0 K. It is strained to a common cell with at least six of its atoms to a layer, and never to a smaller one or a multiple of that, even where the two lattices match, so it usually meets the face at many different sites. The work of adhesion is the work to part them, or twice the metal's surface energy if that is less. The contact angle follows from it by the Young–Dupré equation.", "method": "r²SCAN+rVV10 with PAW, in the DFT code. The learned potential PET-MAD searched for the face's reconstruction and the film's placing, and DFT relaxed the lowest that it found, with the ceramic's lower half held and the film's outer layers rigid. There is no dipole correction. The search had left different reconstructions on the slab's top and its underside, and the film was laid on each. The first is the top's, and the second is the underside's, copied to the top. The work is counted from the more stable interface, which is the first, to the lower of the two bare slabs and of the two free films. The structures, the distances and the work before the sides relax are that interface's. The ceramic's surface energy is that of a slab with the lower of those two reconstructions on both sides, by r²SCAN+rVV10, with its own PAW datasets and a smooth cutoff centred on 450 eV. Each material's crystal, the ceramic's surface energy and the metal's were calculated once beforehand, and aren't among this design's timed runs. The crystals are from the DFT code, and a surface energy whose method isn't given above is from the DFT code.", "check_against_measurements": {"summary": "The work of adhesion was compared with published wetting, mostly read at second hand (Samsonov 1980, Xiao 1996, Nicholas 1998, Frage 2002, and others). Nearly all is of liquid drops, whose works were divided by 0.78, the median ratio of the liquids' measured tensions to the calculated surface energies. Only six pairs on these crystals were scored, too few for a verdict. Changes between Ag, Cu, Co and Ni on TiN were 0.89 J/m² off, against 1.68 for predicting none. The one change of substrate was 2.7 J/m² off, against a single doubtful angle for Co on ZrN, so the least change is supported only for a change of metal. On TiN and TiC, Ag, Cu, Co and Sn came out 0.5 to 1.2 J/m² too high. Pairs that reacted in the laboratory or were disputed were left out, though some are allowed here, such as Co on TiC. The angle was not scored, and the height is unchecked. Those six are all on the rock salt structure. Two that were found later, Cu on Mo₂C and Ag on Ti₂SnC, were missed by 0.1 and 0.2 J/m². The second was calculated to wet fully, so its value is just twice silver's surface energy. The other structures are unchecked, as are films of Sb, Bi and compounds.", "properties": {"work of adhesion": {"bar": "missed, with an error in a change of 1.30 J/m² where at most 0.45 was allowed, on 4 independent changes where 8 were needed", "least_change_taken_as_resolved": "1.5 J/m²"}}}, "warnings": ["The film is perfectly ordered, and none of its elements is let gather at a face. Its contact angle is only formal."], "caution": "Some of these results are doubtful; see the notes after them.", "work_of_adhesion_J_per_m2": 2.18, "work_to_part_J_per_m2": 2.34, "work_to_part_before_sides_relax_J_per_m2": 3.01, "work_to_part_by_PET_MAD_J_per_m2": null, "given_back_as_sides_relax_J_per_m2": null, "contact_angle_degrees": 0, "metal_surface_energy_J_per_m2": 1.09, "ceramic_surface_energy_mean_of_both_faces_J_per_m2": 3.02, "first_layer_above_highest_ceramic_atom_angstrom": 2.02, "first_layer_to_nearest_ceramic_atom": {"Ag–Mo": {"least_angstrom": 2.7, "mean_angstrom": 2.84, "film_atoms": 8, "film_atoms_near_the_least": 8, "near_means_within_angstrom": 0.35}, "Ag–C": {"least_angstrom": 2.3, "mean_angstrom": 3.25, "film_atoms": 8, "film_atoms_near_the_least": 1, "near_means_within_angstrom": 0.35}, "Mg–Mo": {"least_angstrom": 2.82, "mean_angstrom": 2.94, "film_atoms": 8, "film_atoms_near_the_least": 8, "near_means_within_angstrom": 0.35}, "Mg–C": {"least_angstrom": 2.18, "mean_angstrom": 2.43, "film_atoms": 8, "film_atoms_near_the_least": 7, "near_means_within_angstrom": 0.35}}, "in_the_top_angstrom_of_a_cell_of_the_bare_face": "2 C and 4 Mo, for the reconstruction under the film", "area_angstrom2": 127.2, "film_principal_strains": [0.0676, -0.0257], "angle_as_laid_between_film_shortest_in_plane_bond_and_face_shortest_repeat_degrees": 37.8, "k_mesh": [4, 2, 1], "crystals": ["Mo₂C is indexed in Pbcn, with a = 4.718 Å, b = 6.040 Å, c = 5.197 Å, as DFT relaxed it. It started from the Materials Project's entry mp-1552, which PET-MAD relaxed first.", "AgMg is indexed in Pm-3m, with a = 3.288 Å, as DFT relaxed it. It started from the Crystallography Open Database's entry 1509456, which PET-MAD relaxed first."], "structure_relaxed_by_PET_MAD": {"cell_angstrom": [[-7.02, 0.0, 0.0], [0.0, -18.12, 0.0], [0.0, 0.0, 29.146]], "elements": ["Mo", "Mo", "Mo", "Mo", "Mo", "Mo", "C", "C", "C", "C", "C", "C", "Mo", "Mo", "Mo", "Mo", "Mo", "Mo", "Mo", "Mo", "Mo", "Mo", "Mo", "Mo", "C", "C", "C", "C", "C", "C", "Mo", "Mo", "Mo", "Mo", "Mo", "Mo", "Mo", "Mo", "Mo", "Mo", "Mo", "Mo", "C", "C", "C", "C", "C", "C", "Mo", "Mo", "Mo", "Mo", "Mo", "Mo", "Mo", "Mo", "Mo", "Mo", "Mo", "Mo", "C", "C", "C", "C", "C", "C", "Mo", "Mo", "Mo", "Mo", "Mo", "Mo", "Mo", "Mo", "Mo", "Mo", "Mo", "Mo", "C", "C", "C", "C", "C", "C", "Mo", "Mo", "Mo", "Mo", "Mo", "Mo", "Mo", "Mo", "Mo", "Mo", "Mo", "Mo", "C", "C", "C", "C", "C", "C", "Mo", "Mo", "Mo", "Mo", "Mo", "Mo", "Mg", "Mg", "Mg", "Mg", "Mg", "Mg", "Mg", "Mg", "Ag", "Ag", "Ag", "Ag", "Ag", "Ag", "Ag", "Ag", "Mg", "Mg", "Mg", "Mg", "Mg", "Mg", "Mg", "Mg", "Ag", "Ag", "Ag", "Ag", "Ag", "Ag", "Ag", "Ag", "Mg", "Mg", "Mg", "Mg", "Mg", "Mg", "Mg", "Mg", "Ag", "Ag", "Ag", "Ag", "Ag", "Ag", "Ag", "Ag", "Mg", "Mg", "Mg", "Mg", "Mg", "Mg", "Mg", "Mg", "Ag", "Ag", "Ag", "Ag", "Ag", "Ag", "Ag", "Ag"], "positions_angstrom": [[-6.094, -8.302, 5.5], [-6.094, -2.262, 5.5], [-6.094, -14.342, 5.5], [-6.236, -11.321, 5.655], [-6.236, -5.281, 5.655], [-6.236, -17.361, 5.655], [-1.283, -11.378, 5.688], [-1.283, -5.338, 5.688], [-1.283, -17.418, 5.688], [-4.729, -9.807, 5.515], [-4.729, -3.767, 5.515], [-4.729, -15.847, 5.515], [-3.352, -11.323, 6.053], [-3.352, -5.283, 6.053], [-3.352, -17.363, 6.053], [-3.399, -8.304, 6.266], [-3.399, -2.264, 6.266], [-3.399, -14.344, 6.266], [-1.224, -9.769, 7.119], [-1.224, -3.729, 7.119], [-1.224, -15.809, 7.119], [-1.192, -6.74, 7.238], [-1.192, -0.7, 7.238], [-1.192, -12.78, 7.238], [-4.725, -6.781, 5.513], [-4.725, -0.741, 5.513], [-4.725, -12.821, 5.513], [-6.771, -8.296, 7.381], [-6.771, -2.256, 7.381], [-6.771, -14.335, 7.381], [-5.303, -6.77, 7.677], [-5.303, -0.73, 7.677], [-5.303, -12.81, 7.677], [-5.309, -9.838, 7.677], [-5.309, -3.798, 7.677], [-5.309, -15.878, 7.677], [-3.107, -8.266, 8.815], [-3.107, -2.226, 8.815], [-3.107, -14.306, 8.815], [-3.076, -11.364, 8.804], [-3.076, -5.324, 8.804], [-3.076, -17.404, 8.804], [-5.149, -11.341, 9.147], [-5.149, -5.301, 9.147], [-5.149, -17.381, 9.147], [-1.639, -9.799, 9.147], [-1.639, -3.759, 9.147], [-1.639, -15.839, 9.147], [-0.207, -11.344, 9.407], [-0.207, -5.304, 9.407], [-0.207, -17.384, 9.407], [-0.174, -8.324, 9.443], [-0.174, -2.284, 9.443], [-0.174, -14.364, 9.443], [-5.011, -9.795, 10.602], [-5.008, -3.746, 10.577], [-5.008, -15.829, 10.596], [-4.97, -6.754, 10.628], [-4.971, -0.712, 10.633], [-4.97, -12.79, 10.632], [-0.047, -6.8, 10.879], [-0.046, -0.753, 10.884], [-0.048, -12.835, 10.887], [-3.573, -8.308, 10.926], [-3.572, -2.266, 10.923], [-3.567, -14.343, 10.918], [-2.122, -6.797, 11.171], [-2.117, -0.764, 11.176], [-2.12, -12.827, 11.194], [-2.113, -9.798, 11.185], [-2.125, -3.766, 11.171], [-2.132, -15.857, 11.179], [-6.978, -8.302, 12.366], [-6.949, -2.276, 12.346], [-6.974, -14.37, 12.344], [-6.907, -11.364, 12.396], [-6.912, -5.326, 12.365], [-6.912, -17.43, 12.425], [-1.96, -11.301, 12.686], [-1.959, -5.295, 12.662], [-1.97, -17.413, 12.672], [-5.486, -9.785, 12.656], [-5.467, -3.777, 12.621], [-5.484, -15.866, 12.653], [-4.038, -11.312, 12.902], [-4.036, -5.324, 12.839], [-4.053, -17.425, 12.87], [-3.96, -8.347, 12.987], [-3.973, -2.331, 12.996], [-3.972, -14.401, 12.987], [-1.741, -9.706, 14.055], [-1.761, -3.655, 13.964], [-1.778, -15.757, 13.938], [-1.89, -6.816, 14.097], [-1.887, -0.836, 14.11], [-1.863, -12.875, 14.053], [-3.884, -6.75, 14.416], [-3.909, -0.783, 14.452], [-3.906, -12.803, 14.388], [-0.364, -8.172, 14.562], [-0.341, -2.211, 14.519], [-0.406, -14.288, 14.576], [-5.864, -6.689, 14.476], [-5.914, -0.707, 14.52], [-5.925, -12.81, 14.474], [-6.102, -9.783, 14.596], [-6.073, -3.829, 14.554], [-6.021, -15.786, 14.599], [-8.072, -15.353, 16.694], [-7.582, -11.549, 16.587], [-7.438, -7.318, 16.736], [-7.322, -20.476, 16.756], [-3.736, -17.089, 15.785], [-3.869, -11.458, 16.17], [-3.775, -6.942, 16.59], [-3.85, -20.497, 16.185], [-6.09, -17.587, 16.95], [-5.838, -13.788, 17.139], [-5.379, -9.22, 17.135], [-5.731, -4.942, 17.004], [-8.778, -18.174, 16.996], [-10.54, -14.458, 15.946], [-9.35, -9.344, 16.976], [-8.806, -4.841, 16.585], [-7.312, -18.427, 19.226], [-7.505, -13.648, 19.183], [-7.379, -9.333, 19.086], [-7.45, -4.65, 19.102], [-3.97, -18.227, 18.902], [-3.682, -13.862, 18.861], [-3.831, -9.189, 19.246], [-3.752, -4.77, 18.962], [-5.728, -15.89, 19.1], [-5.489, -11.552, 18.96], [-5.645, -6.98, 19.069], [-5.44, -20.662, 18.918], [-9.07, -16.155, 19.146], [-9.262, -11.462, 19.017], [-9.079, -7.001, 18.965], [-9.309, -20.516, 18.828], [-7.381, -16.04, 21.322], [-7.381, -11.51, 21.322], [-7.381, -6.98, 21.322], [-7.381, -20.57, 21.322], [-3.871, -16.04, 21.322], [-3.871, -11.51, 21.322], [-3.871, -6.98, 21.322], [-3.871, -20.57, 21.322], [-5.626, -18.305, 21.322], [-5.626, -13.775, 21.322], [-5.626, -9.245, 21.322], [-5.626, -4.715, 21.322], [-9.136, -18.305, 21.322], [-9.136, -13.775, 21.322], [-9.136, -9.245, 21.322], [-9.136, -4.715, 21.322], [-7.381, -18.305, 23.646], [-7.381, -13.775, 23.646], [-7.381, -9.245, 23.646], [-7.381, -4.715, 23.646], [-3.871, -18.305, 23.646], [-3.871, -13.775, 23.646], [-3.871, -9.245, 23.646], [-3.871, -4.715, 23.646], [-5.626, -16.04, 23.646], [-5.626, -11.51, 23.646], [-5.626, -6.98, 23.646], [-5.626, -20.57, 23.646], [-9.136, -16.04, 23.646], [-9.136, -11.51, 23.646], [-9.136, -6.98, 23.646], [-9.136, -20.57, 23.646]]}, "structure_relaxed_by_DFT": {"cell_angstrom": [[-7.02, 0.0, 0.0], [0.0, -18.12, 0.0], [0.0, 0.0, 29.146]], "elements": ["Mo", "Mo", "Mo", "Mo", "Mo", "Mo", "C", "C", "C", "C", "C", "C", "Mo", "Mo", "Mo", "Mo", "Mo", "Mo", "Mo", "Mo", "Mo", "Mo", "Mo", "Mo", "C", "C", "C", "C", "C", "C", "Mo", "Mo", "Mo", "Mo", "Mo", "Mo", "Mo", "Mo", "Mo", "Mo", "Mo", "Mo", "C", "C", "C", "C", "C", "C", "Mo", "Mo", "Mo", "Mo", "Mo", "Mo", "Mo", "Mo", "Mo", "Mo", "Mo", "Mo", "C", "C", "C", "C", "C", "C", "Mo", "Mo", "Mo", "Mo", "Mo", "Mo", "Mo", "Mo", "Mo", "Mo", "Mo", "Mo", "C", "C", "C", "C", "C", "C", "Mo", "Mo", "Mo", "Mo", "Mo", "Mo", "Mo", "Mo", "Mo", "Mo", "Mo", "Mo", "C", "C", "C", "C", "C", "C", "Mo", "Mo", "Mo", "Mo", "Mo", "Mo", "Mg", "Mg", "Mg", "Mg", "Mg", "Mg", "Mg", "Mg", "Ag", "Ag", "Ag", "Ag", "Ag", "Ag", "Ag", "Ag", "Mg", "Mg", "Mg", "Mg", "Mg", "Mg", "Mg", "Mg", "Ag", "Ag", "Ag", "Ag", "Ag", "Ag", "Ag", "Ag", "Mg", "Mg", "Mg", "Mg", "Mg", "Mg", "Mg", "Mg", "Ag", "Ag", "Ag", "Ag", "Ag", "Ag", "Ag", "Ag", "Mg", "Mg", "Mg", "Mg", "Mg", "Mg", "Mg", "Mg", "Ag", "Ag", "Ag", "Ag", "Ag", "Ag", "Ag", "Ag"], "positions_angstrom": [[-6.094, -8.302, 5.5], [-6.094, -2.262, 5.5], [-6.094, -14.342, 5.5], [-6.236, -11.321, 5.655], [-6.236, -5.281, 5.655], [-6.236, -17.361, 5.655], [-1.283, -11.378, 5.688], [-1.283, -5.338, 5.688], [-1.283, -17.418, 5.688], [-4.729, -9.807, 5.515], [-4.729, -3.767, 5.515], [-4.729, -15.847, 5.515], [-3.352, -11.323, 6.053], [-3.352, -5.283, 6.053], [-3.352, -17.363, 6.053], [-3.399, -8.304, 6.266], [-3.399, -2.264, 6.266], [-3.399, -14.344, 6.266], [-1.224, -9.769, 7.119], [-1.224, -3.729, 7.119], [-1.224, -15.809, 7.119], [-1.192, -6.74, 7.238], [-1.192, -0.7, 7.238], [-1.192, -12.78, 7.238], [-4.725, -6.781, 5.513], [-4.725, -0.741, 5.513], [-4.725, -12.821, 5.513], [-6.771, -8.296, 7.381], [-6.771, -2.256, 7.381], [-6.771, -14.335, 7.381], [-5.303, -6.77, 7.677], [-5.303, -0.73, 7.677], [-5.303, -12.81, 7.677], [-5.309, -9.838, 7.677], [-5.309, -3.798, 7.677], [-5.309, -15.878, 7.677], [-3.107, -8.266, 8.815], [-3.107, -2.226, 8.815], [-3.107, -14.306, 8.815], [-3.076, -11.364, 8.804], [-3.076, -5.324, 8.804], [-3.076, -17.404, 8.804], [-5.149, -11.341, 9.147], [-5.149, -5.301, 9.147], [-5.149, -17.381, 9.147], [-1.639, -9.799, 9.147], [-1.639, -3.759, 9.147], [-1.639, -15.839, 9.147], [-0.207, -11.344, 9.407], [-0.207, -5.304, 9.407], [-0.207, -17.384, 9.407], [-0.174, -8.324, 9.443], [-0.174, -2.284, 9.443], [-0.174, -14.364, 9.443], [-5.023, -9.776, 10.584], [-5.023, -3.734, 10.569], [-5.018, -15.822, 10.584], [-4.975, -6.755, 10.632], [-4.977, -0.717, 10.63], [-4.975, -12.794, 10.625], [-0.049, -6.795, 10.876], [-0.046, -0.744, 10.885], [-0.046, -12.829, 10.887], [-3.571, -8.309, 10.943], [-3.571, -2.265, 10.939], [-3.564, -14.347, 10.927], [-2.125, -6.783, 11.133], [-2.123, -0.75, 11.138], [-2.123, -12.813, 11.154], [-2.113, -9.812, 11.184], [-2.126, -3.77, 11.171], [-2.13, -15.865, 11.181], [-6.98, -8.306, 12.348], [-6.965, -2.276, 12.331], [-6.986, -14.366, 12.336], [-6.932, -11.362, 12.388], [-6.946, -5.322, 12.35], [-6.934, -17.428, 12.417], [-1.973, -11.319, 12.669], [-1.992, -5.316, 12.642], [-1.993, -17.435, 12.656], [-5.511, -9.802, 12.619], [-5.51, -3.784, 12.6], [-5.513, -15.866, 12.625], [-4.051, -11.331, 12.86], [-4.071, -5.335, 12.824], [-4.078, -17.437, 12.857], [-3.994, -8.367, 12.988], [-4.011, -2.352, 13.006], [-4.009, -14.415, 12.976], [-1.778, -9.683, 14.011], [-1.816, -3.632, 13.904], [-1.825, -15.736, 13.9], [-1.904, -6.814, 14.083], [-1.912, -0.821, 14.105], [-1.872, -12.88, 14.04], [-3.886, -6.727, 14.408], [-3.915, -0.773, 14.456], [-3.901, -12.778, 14.366], [-0.378, -8.18, 14.555], [-0.374, -2.225, 14.515], [-0.417, -14.302, 14.579], [-5.879, -6.709, 14.44], [-5.923, -0.742, 14.468], [-5.94, -12.829, 14.415], [-6.086, -9.735, 14.552], [-6.094, -3.816, 14.528], [-6.029, -15.762, 14.572], [-8.099, -15.409, 16.66], [-7.539, -11.536, 16.517], [-7.42, -7.337, 16.721], [-7.308, -20.518, 16.745], [-3.76, -17.087, 15.781], [-3.908, -11.482, 16.185], [-3.767, -6.997, 16.567], [-3.826, -20.578, 16.134], [-6.157, -17.57, 16.88], [-5.845, -13.857, 17.081], [-5.412, -9.25, 17.118], [-5.71, -4.963, 16.959], [-8.828, -18.272, 16.974], [-10.532, -14.438, 15.905], [-9.325, -9.373, 16.895], [-8.752, -4.897, 16.468], [-7.3, -18.454, 19.175], [-7.516, -13.67, 19.119], [-7.393, -9.38, 19.046], [-7.456, -4.684, 19.04], [-4.005, -18.267, 18.868], [-3.71, -13.911, 18.842], [-3.82, -9.225, 19.184], [-3.721, -4.786, 18.897], [-5.744, -15.929, 19.056], [-5.49, -11.6, 18.894], [-5.629, -6.996, 19.011], [-5.438, -20.718, 18.886], [-9.094, -16.206, 19.088], [-9.285, -11.51, 18.929], [-9.079, -7.036, 18.939], [-9.295, -20.528, 18.83], [-7.384, -16.065, 21.252], [-7.384, -11.535, 21.252], [-7.384, -7.005, 21.252], [-7.384, -20.595, 21.252], [-3.874, -16.065, 21.252], [-3.874, -11.535, 21.252], [-3.874, -7.005, 21.252], [-3.874, -20.595, 21.252], [-5.629, -18.33, 21.252], [-5.629, -13.8, 21.252], [-5.629, -9.27, 21.252], [-5.629, -4.74, 21.252], [-9.139, -18.33, 21.252], [-9.139, -13.8, 21.252], [-9.139, -9.27, 21.252], [-9.139, -4.74, 21.252], [-7.384, -18.33, 23.577], [-7.384, -13.8, 23.577], [-7.384, -9.27, 23.577], [-7.384, -4.74, 23.577], [-3.874, -18.33, 23.577], [-3.874, -13.8, 23.577], [-3.874, -9.27, 23.577], [-3.874, -4.74, 23.577], [-5.629, -16.065, 23.577], [-5.629, -11.535, 23.577], [-5.629, -7.005, 23.577], [-5.629, -20.595, 23.577], [-9.139, -16.065, 23.577], [-9.139, -11.535, 23.577], [-9.139, -7.005, 23.577], [-9.139, -20.595, 23.577]]}, "work_of_adhesion_is_capped": "The calculated work to part is larger than the metal's own work of cohesion, so the work of adhesion is the latter. The work to part is the interface's, and a margin of under about 0.1 J/m² doesn't settle which would break first.", "notes_on_the_results": {"warnings": ["The first layer's atoms have moved sideways against one another by 0.6 Å in rms, so that layer has turned or rearranged under the rest of the film, and the results are for that structure.", "The interface on the other reconstruction lies within 0.1 J/m² of this one, which is too near to tell which would form. It has a height of 2.09 Å.", "The film lies on a reconstruction that, when bare, is 0.17 J/m² above the other. The work to part assumes that the face has time to rebuild as it's bared, and would be 2.51 J/m² if it hadn't.", "The face's reconstructions come from short searches, so the film or the bare face may prefer yet another."], "why_null": "work_to_part_by_PET_MAD_J_per_m2 and given_back_as_sides_relax_J_per_m2 weren't calculated for the slabs that give the work to part."}, "run_times": ["search of a film's placings with PET-MAD (172 atoms): 168 s on 16 vCPUs (AMD EPYC).", "r²SCAN+rVV10 relaxation of a slab, 5 runs (64 to 172 atoms): 42 to 1,310 s each on 16 vCPUs (AMD EPYC, Intel Xeon).", "r²SCAN+rVV10 single point of a bare slab, 2 runs (108 atoms): 68 to 78 s each on 16 vCPUs (AMD EPYC).", "r²SCAN+rVV10 single point of a bare film in the DFT code, 2 runs (64 atoms): 44 to 53 s each on 16 vCPUs (AMD EPYC, Intel Xeon).", "r²SCAN+rVV10 single point of a joined cell, 2 runs (172 atoms): 177 to 655 s each on 16 vCPUs (AMD EPYC, Intel Xeon).", "search of a film's placings with PET-MAD (172 atoms): 128 s on 16 vCPUs (AMD EPYC).", "r²SCAN+rVV10 relaxation of a joined cell (172 atoms): 2,753 s on 16 vCPUs (Intel Xeon).", "r²SCAN+rVV10 relaxation of a bare slab, 2 runs (108 atoms): 182 to 909 s each on 16 vCPUs (AMD EPYC, Intel Xeon).", "r²SCAN+rVV10 relaxation of a bare film in the DFT code, 2 runs (64 atoms): 103 to 487 s each on 16 vCPUs (Intel Xeon)."]}